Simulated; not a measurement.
{"formula": "NbAuIn2", "space_group": "P4/mmm", "property": "optical response and colour of a metal", "method": {"name": "r²SCAN", "program": "dft", "known_error": "In our tests on 21 metals, its reflectance near 633 nm missed the measured one by 4 percentage points in the median, but by 19 to 28 in copper, TiN and AuAl₂, and in an earlier test by 38 in VN."}, "notes": ["The spectrum is that of independent particles, without local fields or spin–orbit coupling. The free electrons' damping isn't calculated, but taken as 0.1 eV. The transitions between bands are smeared by 0.1 eV, and their lifetimes, which would smooth peaks and dips, are left out.", "A reflectance is a flat surface's at normal incidence, and the colour is that of its mirror reflection in daylight. They and ε are means over polarisations. The film is free-standing and has that mean ε, and the sunlight is AM1.5G. The sphere is far smaller than the wavelength, and a value for a range is a mean over photon energy.", "r²SCAN puts the filled d bands of Au too high, so any transitions from them begin too low, in a true metal by some tenths of an eV.", "The lowest plasmon is taken as the first energy at which ε₁ rises through zero with an ε₂ under 2, or under 5 if that zero is sharp. The strongest peak of energy loss can lie far higher. Over 8 eV ε₁ often grazes zero, so the plasmon can be many eV wide, and another zero could have counted. Its energy hasn't been tested against measurement."], "structure": {"cell": {"a": 4.367, "c": 4.046}, "sites": [["Nb", "1a", 0, 0, 0], ["Au", "1c", 0.5, 0.5, 0], ["In", "2e", 0, 0.5, 0.5]], "relaxed_in": "r²SCAN", "starting_structure": "a calculated one from the Alexandria database"}, "values": {"unscreened_plasma_energy_of_free_electrons_eV": 4.2, "polarisation_of_plasmon_and_onset": "none, as they are those of the mean ε", "lowest_plasmon_eV": 13.4, "interband_onset_eV": null, "reflectance_percent": {"450 nm": 46, "550 nm": 46, "633 nm": 45, "650 nm": 45}, "permittivity_at_633_nm": {"ε1": 10, "ε2": 16}, "interband_ε2": {"0.5 eV": 20, "0.75 eV": 14, "1 eV": 13, "1.25 eV": 12, "1.5 eV": 16, "2 eV": 16, "3 eV": 15, "5 eV": 12}, "colour_CIELAB": {"L*": 74, "a*": -2, "b*": 0, "C*": 2}, "sunlight_absorbed_by_an_opaque_piece_percent": 52, "daylight_through_a_10_nm_film_percent": 25, "width_of_hyperbolic_range_eV": 0.0, "absorption_of_a_small_sphere_in_water_um2_per_um3": {"400 to 700 nm": 10, "700 to 1350 nm": 5.9}, "mean_interband_ε2_from_800_to_2500_nm": 14}, "ground_state": {"method": "r²SCAN", "program": "dft", "energy_above_hull_meV_per_atom": 108, "magnetic_order": "none"}, "notes_on_the_results": {"notes": ["The mean ε₁ first rises through zero at 0.97 eV, but with an ε₂ of 16 that is too damped to count as a plasmon. The lowest zero that is sharp, or has little loss, is the plasmon at 13.40 eV.", "Up to 8 eV, the mean ε₂ of the transitions between bands has local peaks of 18 at 2.4 eV and 21 at 3.9 eV. It is already over 1 at 0.3 eV, the lowest energy that is looked at, so no onset is given. A clear window, in which it stays under 1 just above the plasmon, is looked for only where the plasmon lies under 5 eV.", "Between 0.5 and 5 eV, a small sphere of it in water absorbs with its most prominent peak at 1.04 eV, where its cross-section for each volume is 7.5 μm² per μm³ and ε is −0.47 + 8.8i for the polarisation that absorbs most. By 5 eV that cross-section has risen further, to 42. The sphere's plasmon needs ε₁ near −3.5 and a small ε₂.", "From 4.10 eV to 4.33 eV, ε₁ is negative for one polarisation and positive for another, and that is the widest of several such stretches. But to count as hyperbolic it has to be larger in size than ε₂ in both, and no such range is 0.05 eV wide. Within that stretch it comes nearest at 4.32 eV, where ε is −0.39 + 17i across c and 0.91 + 26i along c."]}, "run_times": {"this_property": ["r²SCAN single point with independent-particle optics (4 atoms, 768 k-points, 384-point k-mesh for the optics, 58 bands, k·p interpolation between the k-points): 14 s on 4 vCPUs (AMD EPYC)."]}}